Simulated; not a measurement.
{"formula": "MgRuRhSb", "space_group": "F-43m", "property": "plasma frequency and Fermi velocity", "method": {"name": "r²SCAN", "program": "The DFT code and BoltzTraP2 26.3.1", "known_error": "In our tests on 28 metals, its plasma frequencies missed the measured ones by 13% in the median and were mostly too high, most of all in the magnets Fe and FeSn, at 1.7 and 2.6 times the measured."}, "notes": ["BoltzTraP2 interpolated the bands from 120 irreducible k-points. The sums over the Fermi surface are at 300 K, without spin–orbit coupling. The plasma frequency is Drude's, unscreened. All electrons are taken to have one mean free path λ, which isn't calculated. Correlations that make electrons heavier are left out."], "values": {"plasma_frequency_eV": 3.48, "rms_fermi_velocity_1e5_m_per_s": 4.09, "resistivity_times_mean_free_path_1e-16_ohm_m2": 21.9}, "structure": {"cell": {"a": 6.267}, "sites": [["Mg", "4a", 0, 0, 0], ["Ru", "4c", 0.25, 0.25, 0.25], ["Rh", "4d", 0.75, 0.75, 0.75], ["Sb", "4b", 0.5, 0.5, 0.5]], "relaxed_in": "r²SCAN", "starting_structure": "a calculated one from the Alexandria database"}, "ground_state": {"method": "r²SCAN", "program": "dft", "energy_above_hull_meV_per_atom": 59, "magnetic_order": "none"}, "notes_on_the_results": {"notes": ["On their own k-mesh, these sums have 0.43 states per eV and atom at the Fermi level."]}, "run_times": {"this_property": ["r²SCAN single point with band energies, 3 runs (4 atoms, 9×9×9 k-mesh): from 6 s (bands at 56 k-points) to 12 s (bands at 320 k-points) on 4 vCPUs (AMD EPYC), summing to 27 s.", "BoltzTraP2, band interpolation and Boltzmann transport, 2 runs (4 atoms, 5 bands): 7 s (120 irreducible k-points) and 9 s (56 irreducible k-points) on 4 vCPUs (AMD EPYC).", "Together these used 2.9 vCPU-minutes."]}}